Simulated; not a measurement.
{"formula": "SiB6", "space_group": "R-3m", "property": "surface energy and work function", "of": {"face": "(1 0 -1 1)", "termination": "Si, with B at 0.33 Å beneath it as cut"}, "method": {"name": "r²SCAN on a slab", "program": "dft", "known_error": "In our r²SCAN tests on four faces of Fe and Ni, work functions were 0.25 to 1.0 eV too low, and Fe's mean surface energy matched measurement; other magnets' are untested."}, "notes": ["The slab was started in the crystal's magnetic order, and no other was tried at the face.", "The surface stress is rough: in our test on one face of a metal, it went from 0.8 to 1.9 N/m with the mesh and the thickness.", "The cut breaks 7.5 Si–B (1.98 Å), 3.7 B–B (1.75 Å) and 3.7 Si–Si (2.51 Å) bonds per nm², for the two new faces together.", "The slab is bare and stoichiometric. A learned potential (PET-OMat) chose its cut and starting positions, from which r²SCAN relaxed it, with its middle held. A reconstruction may have been missed, and no other thickness was tried."], "caution": "Some of these results are doubtful; see the notes after them.", "values": {"surface_energy_J_per_m2": 1.75, "work_function_eV": 4.24, "tensile_surface_stress_averaged_over_directions_N_per_m": 3.1, "outer_atoms_move_out_from_slab_middle_A": {"Si": -0.29}}, "structure": {"cell": {"a": 6.123, "c": 11.973}, "sites": [["Si", "6c", 0, 0, 0.1048], ["B", "18h", 0.1048, 0.8952, 0.3818], ["B", "18h", 0.1506, 0.8494, 0.5279]], "relaxed_in": "r²SCAN", "starting_structure": "a calculated one from the Open Quantum Materials Database", "slab": {"atoms": 42, "thickness_A": 14.5, "surface_cell": {"a": 5.33, "b": 5.33, "gamma": 109.9}}}, "ground_state": {"method": "r²SCAN", "program": "dft", "energy_above_hull_meV_per_atom": 72, "magnetic_order": "ferromagnetic", "kind_of_order_is_decided_in_this_method": false}, "notes_on_the_results": {"notes": ["Relaxing moves Si atoms by up to 1.1 Å, so the values are of a face that has rearranged, and may no longer end as it was cut.", "The remaining notes are on the crystal's structure and ground state.", "DFT often gives a metal weak moments that the real one lacks, so this one's may not be real."]}, "run_times": {"this_property": ["The learned potential PET-OMat, first guess at the structure, which DFT may not use (14 atoms): 9 s on 4 vCPUs (Intel Xeon).", "The learned potential PET-OMat, screening and relaxations of candidate slabs, 3 runs (at most 96 atoms): from 2.1 min (1 face) to 6.7 min (12 faces) on 16 vCPUs (AMD EPYC), summing to 12 min.", "r²SCAN relaxation in a fixed cell, 3 runs (spin-polarised, cell with vacuum): from 27 s (42 atoms, 36 k-points, 7 steps) to 86 s (70 atoms, 30 k-points, 13 steps) on 16 vCPUs (AMD EPYC), summing to 3.0 min.", "r²SCAN single point, 4 runs (spin-polarised): from 19 s (14 atoms, 1,377 k-points) to 51 s (70 atoms, 63 k-points, cell with vacuum) on 16 vCPUs (AMD EPYC), summing to 2.2 min.", "r²SCAN single point, 2 runs (14 atoms, spin-polarised): 16 s (1,694 k-points) and 63 s (1,575 k-points) on 16 vCPUs (AMD EPYC).", "Together these used 5.0 vCPU-hours.", "These runs were for 3 cuts of its faces together."]}}